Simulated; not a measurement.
{"what": "One Xe atom of 14.3 eV hits bare Pt(111), at 45° from the normal, as an ion from a plasma would", "aimed_at": "point 16 of an evenly scattered sequence, travelling at 286° from the x axis", "series": "Other records change one of the energy, the projectile, the angle, the aim and the surface.", "method": "Born–Oppenheimer dynamics on r²SCAN forces from plane-wave PAW DFT in VASP, at a cutoff of 400 eV, with the PAW files Pt and Xe_GW, the Γ point, Gaussian smearing of 0.2 eV and no dipole correction. Our script moved the atoms by velocity Verlet, with a varying time step. The slab was relaxed in r²SCAN, to forces of 0.02 eV/Å, and starts at rest, with no thermal or zero-point motion. The Xe arrives as a neutral atom with 14.3 eV far from the surface, and stands for an ion that has been neutralised on its way in. The atoms at the slab's back are on weak springs, with friction and a mass of at least 16 daltons, so that they take up the shock as a deep solid would. Atoms over 5.5 Å to the side of the first contact have a weaker friction, which takes up what would have spread sideways, unless the projectile has touched them or they're off their sites. Spin-polarised states are tried as atoms come loose, but only for H and for those with two or more unpaired electrons when free, and not always for fast ones, which can be taken out from 1 Å beyond a bond's length. If a trial's state is lower, and the atom or group that gains the moment is loose, that gets the difference back as motion, having been pulled back by too high a state. Otherwise the difference is lost. Whatever comes clear of the slab is taken out of the cell, and its energy is corrected for the rest of its way by calculating it and the slab apart. The run ends 60 fs after the last atom had 1 eV or was on its way out, or at a limit of time or steps. It goes on for up to 510 fs after the hardest collision while a halogen, or a projectile heavier than He, is driven in and most of the energy is potential, since it may then rebound. If a bond has changed, an atom other than H is over 2 Å from its place, or the slab has gained or lost an atom, it's then relaxed with its back held, which is a sudden quench.", "surface": "The slab was cut from the bulk crystal, with 5 atomic layers. The lowest 2 are held at the bulk's places. For this impact it was repeated sideways, to 2.33 times the area. The cell is Pt₁₄₀, over 187 Å², and 9.0 Å thick. Here only 28 atoms count as its back, and the rest are free.", "known_errors": "This is one trajectory, and no yield or mean. The first collision changes smoothly with the aim and the energy, but what leaves and what damage stays can change wholly with a shift of a few tenths of an Å, as a real surface's vibrations would bring. The surface is undamaged, where one under a plasma is soon disordered. The electrons stay in their ground state, so an ion's neutralisation energy and any heating of the electrons are left out. The usual cells' sizes and frictions were tested with the learned potential NEP89 and a ZBL repulsion, on 780 impacts of Ar at 25 to 75 eV on 13 surfaces, against cells of about 800 to 1,500 atoms, which for the amorphous ones were wider but no deeper. The projectile's fate was the same in 97%, and the energy that it kept differed by a mean 0.4% of the impact's. Where either cell lost an atom off its top, both lost as many in about 70%. The counts of broken bonds differed by 28% of their mean. In r²SCAN this method passed our check against measured scattering and trapping of noble gases on Pt and W, which doesn't test damage or sputtering. For Xe of 4 to 14 eV on Pt(111), the 89 of 96 trajectories that left at the measured angles lost a mean 47% of their energy, against 53% measured at 800 K (Rettner, Barker and Bethune, Phys. Rev. Lett. 67, 2183 (1991), read off a later replot). Their mean error was 11% of the loss, and 34% of its larger changes, of which 94% had the right sign. That met the mark that we had set beforehand. Of He atoms of 8, 15 and 25 eV on W(100), in a narrower cell of 64 atoms with the c(2×2) reconstruction, 0 of 32, 4 of 32, 9 of 32 weren't reflected, which a thin slab and a short run overstate, against 1%, 6%, 20% measured (van Gorkum and Kornelsen, Radiat. Eff. 52, 25 (1980)). That met the mark that we had set beforehand.", "depths": "Depths count down from the host's top, which is the highest atom of its own elements in the slab at rest, outside any loose molecule, and are negative above that. Bonds are judged by distance.", "first_atoms_near_the_line_of_flight_in_r²SCAN": [{"atom": "Pt", "depth_Å": 0.0, "off_the_line_by_Å": 1.61, "bonded_to": "9 Pt", "its_shortest_bond_Å": 2.77, "Bader_charge_e": -0.05}, {"atom": "Pt", "depth_Å": 0.0, "off_the_line_by_Å": 1.2, "bonded_to": "9 Pt", "its_shortest_bond_Å": 2.77, "Bader_charge_e": -0.05}, {"atom": "Pt", "depth_Å": 0.0, "off_the_line_by_Å": 1.51, "bonded_to": "9 Pt", "its_shortest_bond_Å": 2.77, "Bader_charge_e": -0.05}, {"atom": "Pt", "depth_Å": 2.33, "off_the_line_by_Å": 1.48, "bonded_to": "12 Pt", "its_shortest_bond_Å": 2.77, "Bader_charge_e": 0.04}], "outcome_in_r²SCAN": "The Xe is reflected, and keeps 8.03 eV (56.1% of its energy). Nothing else leaves within 339 fs. No bond is left broken or new.", "the_trajectory_in_r²SCAN": {"fs": 339, "steps": 92, "the_projectile's_greatest_depth_Å": -1.53, "its_closest_approaches_Å": {"Pt": 2.16}, "what_came_clear": [{"what": "Xe", "through": "the top", "clear_after_fs": 280, "kinetic_energy_far_away_eV": 8.03, "degrees_from_the_normal": 53, "turned_by_degrees": 82, "cost_of_the_rest_of_its_way_when_taken_out_eV": 0.06}], "greatest_kinetic_energy_of_one_of_the_slab's_atoms_eV": {"Pt": {"in_the_trajectory": 1.86, "from_a_head-on_collision_of_two_free_atoms": 13.75}}, "where_the_energy_is_at_the_end_eV": {"the_motion_of_all_that_left": 8.03, "the_motion_of_all_that_stayed": 2.58, "potential_energy": 1.68, "taken_up_by_friction": 2.0, "lost_by_the_total's_error": 0.01}, "some_steps": {"columns": ["fs", "the projectile's depth, Å", "its kinetic energy, eV", "its nearest atom, Å", "the slab's kinetic energy, eV", "the potential energy, eV"], "rows": [[1.3, -4.26, 14.36, "Pt 4.44", 0.0, -0.07], [16.5, -3.77, 14.4, "Pt 3.91", 0.0, -0.1], [30.6, -3.3, 14.43, "Pt 3.37", 0.0, -0.12], [44.7, -2.84, 14.34, "Pt 2.87", 0.0, -0.03], [59.0, -2.39, 13.67, "Pt 2.46", 0.01, 0.63], [73.9, -1.97, 11.72, "Pt 2.24", 0.19, 2.41], [90.1, -1.66, 9.98, "Pt 2.34", 0.97, 3.35], [104.3, -1.54, 7.56, "Pt 2.18", 2.09, 4.68], [128.4, -1.71, 7.35, "Pt 2.46", 3.71, 3.22], [186.0, -2.78, 8.18, "Pt 2.98", 2.86, 3.06], [242.2, -3.95, 8.14, "Pt 4.28", 1.62, 3.64], [279.9, -4.73, 8.09, "Pt 4.81", 1.89, 3.02], [320.8, null, null, null, 2.54, 1.97]]}}, "the_hardest_collision": {"about": "The step with the greatest force on the projectile, before anything had left. Its potential energy counts from the slab at rest and the projectile far away, and is a single point in each method on r²SCAN's structures. ", "fs": 104.3, "depth_Å": -1.54, "nearest_atom": "Pt", "distance_Å": 2.18, "r²SCAN_force_eV_per_Å": 13.3, "the_projectile's_kinetic_energy_eV": 7.56, "potential_energy_eV": {"r²SCAN": 4.68, "r²SCAN+rVV10": 4.32, "PBEsol": 3.89, "RPBE": 5.76}, "the_methods'_spread": "1.87 eV, which is 13% of the impact's energy"}, "starting_structure": {"about": "36 atoms at and beneath the first contact, relaxed in r²SCAN. All places are in Cartesian Å, with x and y from the aim, and z from the host's top. The line of flight crosses x = y = 0 at z = 2.00.", "cell": [[14.422, 2.776, 0.0], [-9.615, 11.102, 0.0], [0.0, 0.0, 23.0]], "atoms": ["Pt -0.63 0.66 0.00", "Pt -3.04 2.05 0.00", "Pt -0.63 -2.12 0.00", "Pt -3.04 -0.73 0.00", "Pt 1.77 4.82 0.00", "Pt 4.17 0.66 0.00", "Pt 4.17 3.44 0.00", "Pt 1.77 -3.50 0.00", "Pt -5.44 3.44 0.00", "Pt 1.77 2.05 0.00", "Pt -0.63 3.43 0.00", "Pt 1.77 -0.73 0.00", "Pt -3.04 4.83 0.00", "Pt -0.63 6.21 0.00", "Pt -5.44 0.66 0.00", "Pt -3.04 -3.50 0.00", "Pt 4.17 -2.12 0.00", "Pt 0.97 0.66 -2.33", "Pt -1.43 2.05 -2.33", "Pt -1.43 -0.72 -2.33", "Pt 0.97 3.44 -2.33", "Pt 0.97 -2.11 -2.33", "Pt -3.84 0.66 -2.33", "Pt 3.37 2.05 -2.33", "Pt -1.43 4.83 -2.33", "Pt 3.38 -0.73 -2.33", "Pt -3.83 3.44 -2.33", "Pt -1.43 -3.50 -2.33", "Pt -3.84 -2.11 -2.33", "Pt 3.38 4.83 -2.33", "Pt 0.97 6.22 -2.33", "Pt 0.17 2.05 -4.62", "Pt 0.17 -0.72 -4.62", "Pt -2.23 0.67 -4.62", "Pt 2.57 0.67 -4.62", "Pt -2.23 3.44 -4.62"]}, "run_times": ["r²SCAN relaxation in VASP (140 atoms): 4,048 s on 32 vCPUs (AMD EPYC).", "single points of a free atom or molecule in VASP, in several spin states (r²SCAN) (1 atoms): 139 s on 16 vCPUs (AMD EPYC).", "a leg of a r²SCAN trajectory in VASP, 2 runs (141 atoms): 1,819 to 12,427 s each on 32 vCPUs (AMD EPYC).", "single points in VASP (r²SCAN, r²SCAN+rVV10, PBEsol, RPBE), 2 runs (140 to 141 atoms): 831 to 1,139 s each on 32 vCPUs (AMD EPYC, Intel Xeon).", "single points of a free atom or molecule in VASP, in several spin states (r²SCAN, r²SCAN+rVV10, PBEsol, RPBE) (1 atoms): 111 s on 16 vCPUs (AMD EPYC).", "r²SCAN single point in VASP, with Bader's charges by critic2 (140 atoms): 1,088 s on 32 vCPUs (Intel Xeon)."]}